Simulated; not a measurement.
{"series": "Films of Ti (hcp) with diffuse faces", "what_changes": "the face and the current's direction", "about": "These values are gathered from the members' own records, and the series may have further members that aren't given here. A pair of members is compared in the methods that have both. The methods disagree on it if two put it in opposite orders, each by more than any stated margin, and it's otherwise too close to tell if one is within that margin. Signs are counted likewise. A percentage is null where the mean size is within the margin. Agreement between methods doesn't show that they're right.", "quantities": [{"quantity": "the resistivity at 10 nm and 295 K, in µΩ cm", "methods_and_checks": ["Plane-wave PAW DFT, on perfect crystals, each at its functional's own 0 K lattice. Each film or square line is a flawless single crystal at 295 K, with the bulk's bands, and with walls that are assumed to scatter every electron diffusely. Grain boundaries, liners, surface states and confinement are left out, so the narrowest widths only show that model's limit. It's solved in the relaxation-time approximation, in which each state takes the transport time of the nearest patch of the Fermi surface in the bulk's full Boltzmann solution for scattering by phonons. A mean is over 192 evenly spread orientations, as for long grains in series. This model passed its lab check on elemental metals' films. With diffuse faces the main method differed from 16 measured rises in resistivity of thin single-crystal films, of 6 elemental metals and nearly all from one laboratory, by 39% on average (12 too low), where our limit for passing is 50%, and gave about half of the one magnet's. It differed from 12 less certain values by a factor of 1.5 on average. An earlier study of this model missed a stricter limit on more films. Lines are unchecked. No compound has a firm check. The indices count a conventional cell whose a, b and c are 2.94, 2.94 and 4.64 Å. Its lattice has imaginary harmonic phonons at 295 K in r²SCAN, of up to 1.9i meV. Whether the real crystal keeps this structure wasn't calculated."], "members": [{"member": "(0001), with the current along [11-20]", "PBEsol": 55.0, "RPBE": 51.0}, {"member": "(0001), with the current at right angles to [11-20]", "PBEsol": 55.0, "RPBE": 51.0}, {"member": "(10-10), with the current along [-12-10]", "PBEsol": 53.7, "RPBE": 50.1}, {"member": "(10-10), with the current at right angles to [-12-10]", "PBEsol": 52.8, "RPBE": 50.9}, {"member": "(11-20), with the current along [0001]", "PBEsol": 53.1, "RPBE": 51.2}, {"member": "(11-20), with the current at right angles to [0001]", "PBEsol": 54.9, "RPBE": 51.3}, {"member": "(10-11), with the current along [-12-10]", "PBEsol": 54.4, "RPBE": 50.7}, {"member": "(10-11), with the current at right angles to [-12-10]", "PBEsol": 52.5, "RPBE": 50.4}], "agreement": {"margin": 0.5, "RPBE against PBEsol": {"on_each_member's_sign": {"agree": 8, "disagree": 0}, "on_each_pair's_order": {"agree": 8, "disagree": 2, "too_close_to_tell": 18}, "mean_difference": -3.1, "mean_absolute_difference_as_percent_of_the_mean_size": 5.7, "mean_absolute_difference_in_changes_between_members_as_percent_of_their_mean_size": 86.7}}}]}